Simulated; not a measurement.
{"formula": "CoNi2Ga4", "space_group": "I4/mmm", "property": "relaxed structure and formation energy", "method": {"name": "r²SCAN", "program": "dft", "known_error": "On magnetic metals in our tests, it missed measured formation enthalpies by 0.08 eV per atom and volumes by 2% on average. Its competing phases and elements may have used any of our builds. Put on one zero, their energies agreed within 0.13 meV per atom in nine of ten, but about one magnetic run in fifty ended in another state."}, "notes": ["A learned potential took the relaxation's first steps, and DFT finished it. No distortion of lower symmetry was looked for, except any that an order of spins or orbitals brings, so the crystal may be unstable against one.", "The hull is built from a list of measured and predicted phases of these elements, in the same method. Most of those were relaxed by a learned potential and then loosely by DFT, which in a few left the potential's cell as it was.", "In our tests the cohesive energies of 22 transition metals missed by 0.4 eV per atom on average, and a compound carries its elements' errors in proportion.", "The states at the Fermi level are averaged over about 0.1 eV.", "The formation energy is relative to ferromagnetic fcc Co (lower in r²SCAN than its usual form), ferromagnetic fcc Ni and α-Ga.", "Our list of phases has no other structure of this formula, so none was compared.", "r²SCAN puts the magnetic metals Cr, Fe and Co too low in energy beside many of their compounds, so one that has been made can seem unstable, most of all where that element is among its competing phases. In our tests, the formation energies of CoSb, Co₂P, Zr₂Co, HfCo₂, FeGe, FeSi and Cr₃Si lay about 0.1 to 0.2 eV per atom above measured ones, but those of Pt's alloys with Cr or Fe (CrPt₃, FePt, FePt₃ and Fe₃Pt) lay about as far below.", "r²SCAN can give a metal moments that are too large, or that the real one lacks, and can choose the wrong order."], "structure": {"cell": {"a": 5.611, "c": 5.864}, "sites": [["Co", "2a", 0, 0, 0], ["Ni", "4c", 0, 0.5, 0], ["Ga", "8f", 0.25, 0.25, 0.25]], "relaxed_in": "r²SCAN", "before_relaxation": {"source": "a calculated one from the Alexandria database", "space_group": "I4/mmm", "cell": {"a": 5.718, "c": 5.829}, "sites": [["Co", "2a", 0, 0, 0], ["Ni", "4c", 0, 0.5, 0], ["Ga", "8f", 0.25, 0.25, 0.25]]}}, "values": {"formation_energy_eV_per_atom": -0.275, "energy_above_hull_meV_per_atom": 84, "cohesive_energy_eV_per_atom": 3.9, "band_gap_eV": 0.0, "states_at_fermi_level_per_eV_per_atom": 0.4, "unenhanced_sommerfeld_coefficient_mJ_per_K2_per_mol_of_atoms": 0.94, "density_g_per_cm3": 8.19, "volume_Å3_per_atom": 13.19, "magnetic_order": "ferromagnetic", "kind_of_order_is_decided_in_this_method": true, "net_moment_μB_per_formula_unit": 1.18, "dimensions_of_bonding": 3, "is_polar": false, "nearest_neighbours_Å": {"Co–Ga": 2.47, "Ni–Ga": 2.47}, "neighbours": {"Co": "8 Ga at 2.47 Å and 4 Ni at 2.81 Å [distorted cuboctahedron]", "Ni": "8 Ga at 2.47 Å and 2 Co at 2.81 Å", "Ga": "2 Co at 2.47 Å, 4 Ni at 2.47 Å and 6 Ga (4 at 2.81 and 2 at 2.93 Å)"}, "shortest_distances_of_other_pairs_Å": {"Ni–Ni": 2.93}, "lowest_mixture_of_other_formulas": [{"formula": "Ni2Ga3", "space_group": "P-3m1", "share_of_atoms": 0.714, "formation_energy_eV_per_atom": -0.426, "structure_is_from": "the Materials Project"}, {"formula": "CoGa", "space_group": "Pm-3m", "share_of_atoms": 0.286, "formation_energy_eV_per_atom": -0.189, "structure_is_from": "the Materials Project"}], "energy_above_that_mixture_meV_per_atom": 84}, "run_times": {"relaxation_and_ground_state": ["The learned potential PET-OMat, first guess at the structure, which DFT may not use (7 atoms): 7 s on 4 vCPUs (Intel Xeon).", "r²SCAN single point, 9 runs: from 5 s (7 atoms, 7×7×7 k-mesh, light settings) to 23 s (14 atoms, 192 k-points, spin-polarised, light settings) on 4 vCPUs, summing to 2.0 min.", "r²SCAN single point, 5 runs (spin-polarised): from 11 s (14 atoms, 256 k-points, light settings) to 27 s (28 atoms, 384 k-points) on 16 vCPUs (AMD EPYC), summing to 85 s.", "r²SCAN relaxation (7 atoms, 8×8×8 k-mesh, spin-polarised, 6 steps): 8 s on 16 vCPUs (AMD EPYC).", "r²SCAN single point with band energies (7 atoms, 1,536 k-points, bands at 215 k-points, spin-polarised): 13 s on 16 vCPUs (AMD EPYC).", "Together these used 37 vCPU-minutes."]}}